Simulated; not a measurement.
{"material": "Al₃Sc(111) on NaF(110) (rock salt structure)", "family": "metal films on oxides and halides", "design": {"metal": "Al3Sc(111)", "substrate": "NaF(110)"}, "interface": "Al₃Sc(111) on NaF(110) (rock salt structure)", "metal_structure": "L1₂", "model": "A clean film on a clean face, at 0 K. It is strained to a common cell with at least six of its atoms to a layer, and never to a smaller one or a multiple of that, even where the two lattices match, so it usually meets the face at many different sites. The work of adhesion is the work to part them, or twice the metal's surface energy if that is less. The contact angle follows from it by the Young–Dupré equation.", "method": "r²SCAN+rVV10 with PAW at 450 eV, in the DFT code. The learned potential PET-MAD searched for the face's reconstruction and the film's placing, and DFT relaxed the lowest that it found, with the ceramic's lower half held and the film's outer layers rigid. There is no dipole correction. Each material's crystal and surface energy, and an insulator's band edges, were calculated once beforehand, and aren't among this design's timed runs.", "check_against_measurements": {"summary": "The work of adhesion was compared with published wetting, mostly read at second hand (Harding 1970, Ogino 1973, Li 1992, Gladkikh 2015, and others). Nearly all is of liquid drops, whose works were divided by 0.78, the median ratio of the liquids' measured tensions to the calculated surface energies. On 46 pairs, changes were 0.73 J/m² off, against 0.84 for predicting none, but changes of substrate alone were no better than predicting none, and Fe, Co and Ni on silica came out about 1 J/m² too low. So the least change is supported only for a change of metal. A single contact angle, fitted to all pairs, does better, at 0.60. Pairs that reacted in the laboratory were left out, though some are allowed here, such as Ti on MgO. The angle was not scored, and the height and the barrier are unchecked. Three pairs that were found later, on Y₂O₃ and BaTiO₃, were missed by 0.4 to 0.6 J/m², and leave those figures nearly as they are. Only 16 of the listed crystals were compared, so the rest are unchecked, as are films of Sb, Bi and compounds.", "properties": {"work of adhesion": {"bar": "missed, with an error in a change of 0.73 J/m² where at most 0.45 was allowed, and 73% of signs right where 80% were needed", "least_change_taken_as_resolved": "0.8 J/m²"}}, "failed": {"a work of adhesion's change between two substrates": "an error in a change of 0.68 J/m², against a bar of 0.45 and 0.60 for predicting no change"}}, "warnings": ["The film is perfectly ordered, and none of its elements is let gather at a face. Its contact angle is only formal."], "work_of_adhesion_J_per_m2": 0.66, "work_to_part_J_per_m2": 0.66, "work_to_part_before_sides_relax_J_per_m2": 1.06, "work_to_part_by_PET_MAD_J_per_m2": 0.68, "given_back_as_sides_relax_J_per_m2": {"film": 0.24, "ceramic": 0.16}, "contact_angle_degrees": 124, "metal_surface_energy_J_per_m2": 1.5, "ceramic_surface_energy_mean_of_both_faces_J_per_m2": 0.83, "first_layer_above_highest_ceramic_atom_angstrom": 2.24, "first_layer_to_nearest_ceramic_atom": {"Al–F": {"least_angstrom": 1.95, "mean_angstrom": 3.0, "film_atoms": 15, "film_atoms_near_the_least": 5, "near_means_within_angstrom": 0.35}, "Al–Na": {"least_angstrom": 3.0, "mean_angstrom": 3.09, "film_atoms": 15, "film_atoms_near_the_least": 15, "near_means_within_angstrom": 0.35}, "Sc–F": {"least_angstrom": 2.17, "mean_angstrom": 2.82, "film_atoms": 5, "film_atoms_near_the_least": 3, "near_means_within_angstrom": 0.35}, "Sc–Na": {"least_angstrom": 3.15, "mean_angstrom": 3.23, "film_atoms": 5, "film_atoms_near_the_least": 5, "near_means_within_angstrom": 0.35}}, "in_the_top_angstrom_of_a_cell_of_the_bare_face": "1 F and 1 Na", "area_angstrom2": 147.7, "film_principal_strains": [0.0604, -0.0334], "angle_as_laid_between_film_shortest_in_plane_bond_and_face_shortest_repeat_degrees": 8.9, "k_mesh": [5, 1, 1], "electron_barrier_with_HSE06_edges_eV": 2.13, "ceramic_HSE06_gap_on_its_mesh_eV": 8.73, "barrier_range_over_the_middle_atoms_eV": 0.47, "barrier_definition": "The bulk's HSE06 conduction edge, lined up on the electrostatic potential at the slab's middle atoms, less the slab's r²SCAN+rVV10 Fermi level. The range is the span of those atoms' line-ups. That span is between single sites of a thin, relaxed slab, and isn't the mean's error. In 173 test designs the innermost atoms alone moved the mean by at most about 0.25 eV.", "bulk_HSE06_and_r2SCAN_edges_seconds_on_16_CPUs": 4, "crystals": ["Al₃Sc is indexed in Pm-3m, with a = 4.079 Å, as DFT relaxed it. It started from the Materials Project's entry mp-2121, which PET-MAD relaxed first."], "structure_relaxed_by_PET_MAD": {"cell_angstrom": [[3.232, 4.571, 0.0], [-22.624, 13.712, 0.0], [0.0, 0.0, 28.811]], "elements": ["F", "F", "F", "F", "F", "F", "F", "F", "F", "F", "Na", "Na", "Na", "Na", "Na", "Na", "Na", "Na", "Na", "Na", "F", "F", "F", "F", "F", "F", "F", "F", "F", "F", "Na", "Na", "Na", "Na", "Na", "Na", "Na", "Na", "Na", "Na", "F", "F", "F", "F", "F", "F", "F", "F", "F", "F", "Na", "Na", "Na", "Na", "Na", "Na", "Na", "Na", "Na", "Na", "F", "F", "F", "F", "F", "F", "F", "F", "F", "F", "Na", "Na", "Na", "Na", "Na", "Na", "Na", "Na", "Na", "Na", "F", "F", "F", "F", "F", "F", "F", "F", "F", "F", "Na", "Na", "Na", "Na", "Na", "Na", "Na", "Na", "Na", "Na", "F", "F", "F", "F", "F", "F", "F", "F", "F", "F", "Na", "Na", "Na", "Na", "Na", "Na", "Na", "Na", "Na", "Na", "Al", "Al", "Al", "Al", "Al", "Al", "Al", "Al", "Al", "Al", "Al", "Al", "Al", "Al", "Al", "Sc", "Sc", "Sc", "Sc", "Sc", "Al", "Al", "Al", "Al", "Al", "Al", "Al", "Al", "Al", "Al", "Al", "Al", "Al", "Al", "Al", "Sc", "Sc", "Sc", "Sc", "Sc", "Al", "Al", "Al", "Al", "Al", "Al", "Al", "Al", "Al", "Al", "Al", "Al", "Al", "Al", "Al", "Sc", "Sc", "Sc", "Sc", "Sc", "Al", "Al", "Al", "Al", "Al", "Al", "Al", "Al", "Al", "Al", "Al", "Al", "Al", "Al", "Al", "Sc", "Sc", "Sc", "Sc", "Sc"], "positions_angstrom": [[-19.392, 15.994, 5.5], [-16.16, 15.994, 5.5], [-12.928, 11.424, 5.5], [-16.16, 11.424, 5.5], [-9.696, 11.424, 5.5], [-6.464, 6.853, 5.5], [-9.696, 6.853, 5.5], [-3.232, 6.853, 5.5], [-0.0, 2.282, 5.5], [-3.232, 2.282, 5.5], [-19.391, 13.709, 5.534], [-16.159, 13.709, 5.534], [-12.927, 9.138, 5.534], [-12.927, 13.709, 5.534], [-9.695, 9.138, 5.534], [-6.463, 4.568, 5.534], [-6.463, 9.138, 5.534], [-3.231, 4.568, 5.534], [-19.391, 18.279, 5.534], [0.001, 4.568, 5.534], [-17.775, 13.71, 7.065], [-14.543, 13.71, 7.065], [-11.311, 9.139, 7.065], [-14.543, 9.139, 7.065], [-8.079, 9.139, 7.065], [-4.847, 4.569, 7.065], [-4.847, 9.139, 7.065], [-1.615, 4.569, 7.065], [-21.007, 13.71, 7.065], [1.616, 4.569, 7.065], [-17.776, 15.995, 7.053], [-17.776, 11.424, 7.053], [-11.312, 11.424, 7.053], [-14.544, 11.424, 7.053], [-8.08, 11.424, 7.053], [-4.848, 6.854, 7.053], [-8.08, 6.854, 7.053], [-1.616, 6.854, 7.053], [-21.008, 15.995, 7.053], [-1.616, 2.283, 7.053], [-19.392, 15.997, 8.72], [-16.16, 15.997, 8.72], [-12.928, 11.427, 8.72], [-16.16, 11.427, 8.72], [-9.696, 11.427, 8.72], [-6.464, 6.856, 8.72], [-9.696, 6.856, 8.72], [-3.232, 6.856, 8.72], [-0.0, 2.285, 8.72], [-3.232, 2.285, 8.72], [-19.392, 13.712, 8.72], [-16.16, 13.712, 8.72], [-12.928, 9.141, 8.72], [-12.928, 13.712, 8.72], [-9.696, 9.141, 8.72], [-6.464, 4.571, 8.72], [-6.464, 9.141, 8.72], [-3.232, 4.571, 8.72], [0.0, 0.0, 8.72], [0.0, 4.571, 8.72], [-17.733, 13.737, 10.462], [-14.547, 13.705, 10.466], [-11.389, 9.098, 10.413], [-14.601, 9.11, 10.461], [-8.079, 9.117, 10.294], [-4.844, 4.578, 10.421], [-4.813, 9.132, 10.412], [-1.641, 4.591, 10.415], [-20.935, 13.75, 10.425], [1.628, 4.599, 10.313], [-17.742, 16.028, 10.311], [-17.766, 11.44, 10.335], [-11.356, 11.391, 10.309], [-14.561, 11.405, 10.33], [-11.336, 6.814, 10.273], [-4.842, 6.852, 10.284], [-8.073, 6.843, 10.277], [-1.625, 6.875, 10.286], [1.642, 2.324, 10.283], [-1.62, 2.304, 10.277], [-19.286, 16.098, 12.009], [-16.117, 16.098, 12.092], [-12.979, 11.299, 12.087], [-16.166, 11.414, 12.086], [-9.826, 11.309, 12.001], [-6.426, 6.844, 11.986], [-9.742, 6.811, 11.927], [-3.229, 6.877, 12.021], [0.03, 2.349, 11.934], [-3.274, 2.316, 11.993], [-19.327, 13.843, 12.052], [-16.137, 13.766, 12.078], [-13.006, 8.989, 12.026], [-12.968, 13.634, 12.086], [-9.705, 9.054, 11.832], [-6.446, 4.6, 12.018], [-6.46, 9.126, 11.907], [-3.242, 4.578, 12.012], [3.259, 4.666, 11.883], [0.014, 4.606, 11.905], [-17.639, 13.873, 13.919], [-14.578, 13.712, 13.844], [-11.754, 8.756, 13.926], [-14.753, 8.837, 13.959], [-8.124, 9.065, 13.269], [-4.781, 4.613, 13.758], [-4.776, 9.263, 13.815], [-1.729, 4.496, 13.887], [-20.733, 14.086, 13.911], [1.654, 4.653, 13.313], [-17.738, 16.289, 13.591], [-17.752, 11.475, 13.63], [-11.362, 11.1, 13.623], [-14.577, 11.367, 13.605], [-8.128, 11.176, 13.45], [-4.841, 6.937, 13.512], [-8.141, 6.948, 13.45], [-1.64, 6.835, 13.524], [1.64, 2.539, 13.464], [-1.574, 2.211, 13.439], [-12.868, 15.93, 16.318], [-29.446, 28.802, 16.309], [-21.316, 22.343, 15.804], [-18.892, 16.642, 16.341], [-27.074, 23.255, 15.769], [-10.026, 15.662, 16.324], [-29.95, 23.784, 16.263], [-18.519, 21.957, 16.266], [-16.024, 16.32, 16.314], [-24.252, 22.89, 15.712], [-11.634, 13.424, 15.865], [-28.39, 26.12, 16.288], [-20.186, 19.746, 16.304], [-14.354, 18.588, 15.831], [-25.889, 20.703, 16.259], [-14.605, 13.73, 16.042], [-31.282, 26.678, 16.038], [-23.008, 20.122, 16.45], [-17.326, 18.991, 16.05], [-25.547, 25.597, 16.443], [-15.934, 14.723, 18.559], [-10.061, 13.923, 18.525], [-24.353, 21.161, 18.634], [-18.511, 20.234, 18.55], [-26.92, 26.702, 18.611], [-12.996, 14.318, 18.537], [-29.764, 27.148, 18.556], [-21.41, 20.705, 18.63], [-15.641, 19.71, 18.559], [-27.182, 21.592, 18.618], [-11.382, 16.626, 18.549], [-31.34, 24.878, 18.553], [-23.041, 18.369, 18.614], [-17.264, 17.442, 18.558], [-25.559, 23.835, 18.596], [-14.342, 17.029, 18.59], [-11.651, 11.628, 18.592], [-22.686, 23.402, 18.478], [-20.148, 17.964, 18.625], [-28.411, 24.326, 18.615], [-13.079, 12.615, 20.956], [-29.885, 25.413, 20.956], [-21.482, 19.014, 20.956], [-15.664, 18.1, 20.956], [-24.068, 24.499, 20.956], [-12.756, 17.643, 20.956], [-32.794, 25.87, 20.956], [-24.391, 19.471, 20.956], [-18.573, 18.557, 20.956], [-26.976, 24.956, 20.956], [-14.372, 15.358, 20.956], [-31.178, 28.156, 20.956], [-22.775, 21.756, 20.956], [-16.957, 20.842, 20.956], [-28.592, 22.671, 20.956], [-11.463, 14.901, 20.956], [-28.269, 27.698, 20.956], [-19.866, 21.3, 20.956], [-17.28, 15.815, 20.956], [-25.684, 22.214, 20.956], [-12.863, 15.967, 23.311], [-29.67, 28.765, 23.311], [-21.266, 22.366, 23.311], [-18.681, 16.881, 23.311], [-27.084, 23.28, 23.311], [-9.955, 15.51, 23.311], [-29.993, 23.737, 23.311], [-18.358, 21.909, 23.311], [-15.772, 16.424, 23.311], [-24.175, 22.823, 23.311], [-11.571, 13.225, 23.311], [-28.377, 26.022, 23.311], [-19.974, 19.624, 23.311], [-14.156, 18.709, 23.311], [-25.791, 20.538, 23.311], [-14.479, 13.682, 23.311], [-31.286, 26.48, 23.311], [-22.882, 20.081, 23.311], [-17.065, 19.166, 23.311], [-25.468, 25.565, 23.311]]}, "structure_relaxed_by_DFT": {"cell_angstrom": [[3.232, 4.571, 0.0], [-22.624, 13.712, 0.0], [0.0, 0.0, 28.811]], "elements": ["F", "F", "F", "F", "F", "F", "F", "F", "F", "F", "Na", "Na", "Na", "Na", "Na", "Na", "Na", "Na", "Na", "Na", "F", "F", "F", "F", "F", "F", "F", "F", "F", "F", "Na", "Na", "Na", "Na", "Na", "Na", "Na", "Na", "Na", "Na", "F", "F", "F", "F", "F", "F", "F", "F", "F", "F", "Na", "Na", "Na", "Na", "Na", "Na", "Na", "Na", "Na", "Na", "F", "F", "F", "F", "F", "F", "F", "F", "F", "F", "Na", "Na", "Na", "Na", "Na", "Na", "Na", "Na", "Na", "Na", "F", "F", "F", "F", "F", "F", "F", "F", "F", "F", "Na", "Na", "Na", "Na", "Na", "Na", "Na", "Na", "Na", "Na", "F", "F", "F", "F", "F", "F", "F", "F", "F", "F", "Na", "Na", "Na", "Na", "Na", "Na", "Na", "Na", "Na", "Na", "Al", "Al", "Al", "Al", "Al", "Al", "Al", "Al", "Al", "Al", "Al", "Al", "Al", "Al", "Al", "Sc", "Sc", "Sc", "Sc", "Sc", "Al", "Al", "Al", "Al", "Al", "Al", "Al", "Al", "Al", "Al", "Al", "Al", "Al", "Al", "Al", "Sc", "Sc", "Sc", "Sc", "Sc", "Al", "Al", "Al", "Al", "Al", "Al", "Al", "Al", "Al", "Al", "Al", "Al", "Al", "Al", "Al", "Sc", "Sc", "Sc", "Sc", "Sc", "Al", "Al", "Al", "Al", "Al", "Al", "Al", "Al", "Al", "Al", "Al", "Al", "Al", "Al", "Al", "Sc", "Sc", "Sc", "Sc", "Sc"], "positions_angstrom": [[-19.392, 15.994, 5.5], [-16.16, 15.994, 5.5], [-12.928, 11.424, 5.5], [-16.16, 11.424, 5.5], [-9.696, 11.424, 5.5], [-6.464, 6.853, 5.5], [-9.696, 6.853, 5.5], [-3.232, 6.853, 5.5], [-0.0, 2.282, 5.5], [-3.232, 2.282, 5.5], [-19.391, 13.709, 5.534], [-16.159, 13.709, 5.534], [-12.927, 9.138, 5.534], [-12.927, 13.709, 5.534], [-9.695, 9.138, 5.534], [-6.463, 4.568, 5.534], [-6.463, 9.138, 5.534], [-3.231, 4.568, 5.534], [-19.391, 18.279, 5.534], [0.001, 4.568, 5.534], [-17.775, 13.71, 7.065], [-14.543, 13.71, 7.065], [-11.311, 9.139, 7.065], [-14.543, 9.139, 7.065], [-8.079, 9.139, 7.065], [-4.847, 4.569, 7.065], [-4.847, 9.139, 7.065], [-1.615, 4.569, 7.065], [-21.007, 13.71, 7.065], [1.616, 4.569, 7.065], [-17.776, 15.995, 7.053], [-17.776, 11.424, 7.053], [-11.312, 11.424, 7.053], [-14.544, 11.424, 7.053], [-8.08, 11.424, 7.053], [-4.848, 6.854, 7.053], [-8.08, 6.854, 7.053], [-1.616, 6.854, 7.053], [-21.008, 15.995, 7.053], [-1.616, 2.283, 7.053], [-19.392, 15.997, 8.72], [-16.16, 15.997, 8.72], [-12.928, 11.427, 8.72], [-16.16, 11.427, 8.72], [-9.696, 11.427, 8.72], [-6.464, 6.856, 8.72], [-9.696, 6.856, 8.72], [-3.232, 6.856, 8.72], [0.0, 2.285, 8.72], [-3.232, 2.285, 8.72], [-19.392, 13.712, 8.72], [-16.16, 13.712, 8.72], [-12.928, 9.141, 8.72], [-12.928, 13.712, 8.72], [-9.696, 9.141, 8.72], [-6.464, 4.571, 8.72], [-6.464, 9.141, 8.72], [-3.232, 4.571, 8.72], [0.0, 0.0, 8.72], [0.0, 4.571, 8.72], [-17.736, 13.728, 10.42], [-14.553, 13.7, 10.42], [-11.407, 9.1, 10.381], [-14.607, 9.106, 10.418], [-8.095, 9.125, 10.255], [-4.844, 4.573, 10.354], [-4.808, 9.138, 10.342], [-1.647, 4.573, 10.345], [-20.931, 13.736, 10.386], [1.628, 4.582, 10.277], [-17.737, 16.019, 10.323], [-17.766, 11.436, 10.347], [-11.364, 11.386, 10.326], [-14.562, 11.395, 10.345], [-11.348, 6.808, 10.3], [-4.834, 6.855, 10.291], [-8.069, 6.86, 10.297], [-1.628, 6.863, 10.292], [1.645, 2.322, 10.305], [-1.627, 2.277, 10.296], [-19.289, 16.067, 11.953], [-16.121, 16.08, 12.017], [-12.988, 11.299, 12.02], [-16.172, 11.401, 12.016], [-9.824, 11.314, 11.948], [-6.41, 6.856, 11.909], [-9.731, 6.822, 11.863], [-3.226, 6.868, 11.951], [0.023, 2.309, 11.874], [-3.288, 2.286, 11.918], [-19.316, 13.821, 12.079], [-16.137, 13.749, 12.082], [-13.046, 8.984, 12.068], [-12.981, 13.624, 12.092], [-9.755, 9.052, 11.855], [-6.429, 4.602, 11.989], [-6.416, 9.141, 11.892], [-3.252, 4.559, 11.973], [3.294, 4.638, 11.9], [-0.047, 4.566, 11.915], [-17.653, 13.86, 13.808], [-14.579, 13.682, 13.773], [-11.681, 8.752, 13.853], [-14.702, 8.855, 13.816], [-8.107, 9.076, 13.158], [-4.795, 4.614, 13.653], [-4.758, 9.289, 13.627], [-1.723, 4.424, 13.634], [-20.803, 14.04, 13.842], [1.641, 4.607, 13.214], [-17.735, 16.25, 13.573], [-17.756, 11.454, 13.602], [-11.37, 11.089, 13.604], [-14.585, 11.34, 13.581], [-8.104, 11.167, 13.431], [-4.849, 6.957, 13.486], [-8.113, 6.976, 13.419], [-1.627, 6.802, 13.501], [1.628, 2.509, 13.446], [-1.6, 2.149, 13.408], [-12.861, 15.906, 16.287], [-29.42, 28.804, 16.289], [-21.26, 22.483, 15.621], [-18.881, 16.573, 16.326], [-27.105, 23.212, 15.644], [-10.0, 15.638, 16.261], [-29.913, 23.736, 16.197], [-18.505, 22.077, 16.194], [-16.02, 16.293, 16.26], [-24.24, 22.913, 15.627], [-11.619, 13.415, 15.764], [-28.373, 26.101, 16.248], [-20.173, 19.878, 16.297], [-14.37, 18.567, 15.76], [-25.866, 20.707, 16.203], [-14.581, 13.697, 15.987], [-31.238, 26.665, 15.98], [-22.968, 20.225, 16.465], [-17.338, 18.947, 15.987], [-25.546, 25.556, 16.447], [-15.947, 14.748, 18.539], [-10.063, 13.932, 18.497], [-24.363, 21.19, 18.638], [-18.513, 20.293, 18.522], [-26.911, 26.712, 18.605], [-12.978, 14.314, 18.522], [-29.749, 27.15, 18.542], [-21.379, 20.75, 18.653], [-15.66, 19.713, 18.567], [-27.187, 21.599, 18.622], [-11.365, 16.607, 18.515], [-31.325, 24.856, 18.536], [-23.025, 18.399, 18.622], [-17.252, 17.413, 18.528], [-25.562, 23.826, 18.612], [-14.328, 17.03, 18.561], [-11.64, 11.62, 18.572], [-22.686, 23.426, 18.463], [-20.129, 18.014, 18.581], [-28.41, 24.342, 18.607], [-13.078, 12.629, 20.94], [-29.884, 25.427, 20.94], [-21.481, 19.028, 20.94], [-15.664, 18.114, 20.94], [-24.067, 24.513, 20.94], [-12.755, 17.657, 20.94], [-32.793, 25.884, 20.94], [-24.39, 19.485, 20.94], [-18.573, 18.571, 20.94], [-26.976, 24.97, 20.94], [-14.371, 15.372, 20.94], [-31.177, 28.17, 20.94], [-22.774, 21.77, 20.94], [-16.957, 20.856, 20.94], [-28.592, 22.685, 20.94], [-11.462, 14.915, 20.94], [-28.268, 27.712, 20.94], [-19.865, 21.314, 20.94], [-17.28, 15.829, 20.94], [-25.683, 22.228, 20.94], [-12.863, 15.981, 23.296], [-29.669, 28.779, 23.296], [-21.266, 22.38, 23.296], [-18.68, 16.895, 23.296], [-27.083, 23.294, 23.296], [-9.954, 15.524, 23.296], [-29.992, 23.751, 23.296], [-18.357, 21.923, 23.296], [-15.772, 16.438, 23.296], [-24.175, 22.837, 23.296], [-11.57, 13.239, 23.296], [-28.376, 26.036, 23.296], [-19.973, 19.638, 23.296], [-14.156, 18.723, 23.296], [-25.791, 20.552, 23.296], [-14.479, 13.696, 23.296], [-31.285, 26.494, 23.296], [-22.882, 20.095, 23.296], [-17.064, 19.18, 23.296], [-25.467, 25.579, 23.296]]}, "notes_on_the_results": {"warnings": ["The ceramic's top, from which the height is taken, is at its highest F, and 0.33 Å above the bare face's. Of the atoms in its outer 1 Å, 8 of 10 F have risen by 0.11 to 0.33 Å, 3 of 10 Na have risen by 0.10 to 0.12 Å and 2 of 10 F have sunk by 0.30 to 0.36 Å. The rest have kept their heights within 0.1 Å."]}, "run_times": ["search of a film's placings with PET-MAD (200 atoms): 163 s on 16 vCPUs (AMD EPYC).", "r²SCAN+rVV10 relaxation of a slab, 5 runs (80 to 200 atoms): 73 to 563 s each on 16 vCPUs (AMD EPYC).", "r²SCAN+rVV10 levels of a slab (200 atoms): 125 s on 16 vCPUs (Intel Xeon)."]}